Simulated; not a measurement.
{"subject": "A step of wet etching: the Ge–O bond of Ge(GeH₃)₃–OH, attacked in water by F⁻, with 3 further water molecules", "context": "The cluster is a free molecule that stands for one site of germanium, with no lattice to hold it. The etchant is met in ammonium fluoride and buffered HF. Clusters and etchants are crossed systematically, so this needn't be a workable etch, and one step's rate isn't a film's etch rate.", "cluster_smiles": "[GeH3][Ge:1]([GeH3])([GeH3])[OH:2]", "etchant_smiles": "[F-:3]", "numbered_atoms": "1 is the centre, 2 leaves it, and 3 or an atom like it attacks. Protons on N, O, S and halogens are free to move, so the names are of the starting forms.", "total_charge": -1, "method": {"search": "A learned potential (OrbMol-v2), with a correction for the solvent that we fitted to DFT, searched at random for the complexes, intermediates and saddles, with protons passing directly or by way of the other molecules. It kept only paths on which the named etchant breaks the named bond, though a water may bind the centre too, and which leave the cluster's other bonds whole. So an attack by another of the molecules, on another bond or on a capping group may be faster. Most of that search ran on a quicker network that we taught to copy the potential, which then refined the lowest. All structures are closed shells, so no path by way of radicals, or of the solid's own electrons and holes, was searched.", "structures_and_vibrations": "B3LYP-D4 in PySCF, in a C-PCM continuum of water with SMD's radii (but at least 2 Å for metals), then converged the lowest candidates, followed each saddle downhill to both its ends by relaxations in short steps, and gave the vibrations, by differences of its forces. Its basis is def2-SVP on H to F, and def2-TZVP on heavier atoms without the main groups' f functions, with diffuse functions on N, chalcogens and halogens. Every structure, vibration and energy here is from DFT or beyond. ", "energies": "Final energies are single points by PySCF, in the def2-TZVPD basis with density fitting, in SMD's continuum of water at 25 °C, with SMD18's radii for Br and I and at least 2 Å for each metal. Elements past Kr have def2's scalar-relativistic core potentials, and there is no other relativity, no spin–orbit coupling and no counterpoise correction. The second continuum is C-PCM, with 1.2 times the van der Waals radii (1.32 Å for H, and at least 2.4 Å for metals) and no surface tensions. The values in a vacuum are on the same structures. There most ions with two or more negative charges don't bind their last electrons, which only the basis holds in. CCSD(T) is a composite estimate of its basis limit in a vacuum, with ωB97M-V's solvation energy added: Hartree–Fock in quadruple zeta, MP2's correlation extrapolated from triple and quadruple zeta (both by PySCF), and Psi4's DLPNO-CCSD(T) less its local MP2 in triple zeta, with its normal cut-offs, but for a tight one on pairs and looser ones on triples. The bases are jun-cc-pV(n+d)Z for H, B to F and Al to Cl, cc-pwCVnZ for the d block, and aug-cc-pwCVnZ less its highest diffuse shell for the heavier p block, with core potentials from Cu on. The d block's outer cores and the heavier p block's d shells are correlated, and other cores are frozen. On 14 small reactions of ours, the local approximation was 0.014 eV (0.6% of their mean size) from canonical CCSD(T) on average, and at most 0.04 eV (3%), and bound every complex a little too weakly.", "charges_and_bond_orders": "Charges, Wiberg's bond orders (both in intrinsic atomic orbitals) and frontier levels are ωB97M-V's in SMD. Atoms are numbered by their lines in that point's own structure, and angles are in degrees.", "free_energies": "A free energy adds to each method's energy the zero-point and thermal terms of a rigid rotor and harmonic oscillator, with Grimme's free-rotor entropy for soft modes, at 1 mol/L. Each state is the lowest arrangement that was found for it, with no symmetry number or entropy of conformers, so values are for one bond. Changes of conformer and of hydrogen bonds, the moves of protons away from an intermediate's centre or within the reactants' and products' complexes, and a metal's uptake of water are all taken to be fast.", "barriers_and_rates": "The barrier is the largest rise in free energy along the path, from the separate reactants, their complex, or any intermediate that is reached before that rise's top. B3LYP-D4, with estimated thermal terms, judges which minima off the path are so reached. But where such a minimum seemed deep enough to raise the barrier, and its way in lay within about 30 kJ/mol of that top, ωB97M-V at 25 °C settles it for all methods. Every method's barrier is along the path that is lowest by ωB97M-V, which needn't be its own lowest. Rates are Eyring's, with no tunnelling or recrossing. The continuum is that of pure water at 25 °C at every temperature, which is a rough stand-in for a hot or concentrated bath, and its own entropy is counted in the energy. Bringing molecules together costs a gas's entropy here, so a barrier from the separate reactants probably grows too fast with temperature, by roughly 15 kJ/mol in 100 K, and these rates give no reliable activation energy."}, "known_errors": "These calculations missed their check against measurements, in every method. On 31 measured rates of molecules in water, ωB97M-V's barriers are 13 kJ/mol (17%) off on average, which is over a hundredfold in rate. It orders 49 of 53 clearly different pairs of molecules' rates rightly, but its differences are about as far off as the measured ones are large. Against 19 etch rates of Si, Ge and their compounds, each taken as one site's barrier, it's 27 kJ/mol (30%) off, and orders only 16 of 21 clear pairs rightly, so it doesn't predict selectivities. Its 22 activation energies are 30 kJ/mol (51%) too low on average. No molecule tested an oxidation, fluoride's attack on Si, or any bond of Si or Ge but Si–O, and nothing tested HfO₂, ZrO₂, a low-k film or any III–V compound but AlN. In our own tests, three new searches in place of the one, with an earlier and less thorough way of following them up, moved 102 barriers by 4 kJ/mol (6%) on average, 13 of them by over 10, and by at most 26. Converging and vibrating the structures again in a triple-zeta basis on every atom moved 21 smaller cases' barriers by 1.2 kJ/mol (1.4%) on average, and by at most 4. The forces leave out the grid's response. Adding it, on a finer grid, moved 34 structures' free energies by 0.3 kJ/mol on average (0.4% of a typical barrier), and by at most 3.", "separate_reactants": {"about": "The zero of every level is the cluster alone at 1 mol/L, and the etchant together with its waters at 1 mol/L, each in the continuum.", "cluster": {"centre": "Ge2", "centre's_charge": 0.46, "centre's_neighbours": [{"atoms": "Ge2–O1", "group": "OH, which leaves", "length_ang": 1.853, "bond_order": 0.73, "charge": -0.89, "hydrogen_bonds_accepted": 0}, {"atoms": "Ge2–Ge3", "group": "GeH₃", "length_ang": 2.44, "bond_order": 0.97, "charge": 0.28, "angle_from_the_leaving_atom": 103}, {"atoms": "Ge2–Ge4", "group": "GeH₃", "length_ang": 2.448, "bond_order": 0.95, "charge": 0.26, "angle_from_the_leaving_atom": 108}, {"atoms": "Ge2–Ge5", "group": "GeH₃", "length_ang": 2.448, "bond_order": 0.95, "charge": 0.26, "angle_from_the_leaving_atom": 108}], "highest_filled_eV": -8.948, "lowest_empty_eV": 0.971}, "etchant_with_its_waters": {"molecules": "F⁻ + 3 H₂O", "highest_filled_eV": -11.043, "imaginary_modes_counted_as_real_per_cm": ["44i"]}}, "mechanism": "associative: the centre takes a new group, and the bond breaks afterwards", "lowest_path_found": [{"point": "the reactants' complex", "molecules": "Ge₄H₁₀O + F⁻ + 3 H₂O", "free_energy_at_25_C_kJ_per_mol": {"ωB97M-V": 28.1, "PBE0-D3(BJ)": 25.4, "r²SCAN-D4": 22.8, "LC-ωPBE-D3(BJ)": 30.1, "ωB97M-V in C-PCM": 30.0}, "energy_without_thermal_terms_by_ωB97M-V_kJ_per_mol": -44.5, "centre": "Ge2", "centre's_charge": 0.45, "centre's_neighbours": [{"atoms": "Ge2–O5", "group": "OH, which leaves", "length_ang": 1.838, "bond_order": 0.75, "charge": -0.87, "hydrogen_bonds_accepted": 1}, {"atoms": "Ge2–Ge1", "group": "GeH₃", "length_ang": 2.448, "bond_order": 0.95, "charge": 0.24, "angle_from_the_leaving_atom": 109}, {"atoms": "Ge2–Ge3", "group": "GeH₃", "length_ang": 2.441, "bond_order": 0.97, "charge": 0.27, "angle_from_the_leaving_atom": 103}, {"atoms": "Ge2–Ge4", "group": "GeH₃", "length_ang": 2.448, "bond_order": 0.95, "charge": 0.26, "angle_from_the_leaving_atom": 109}]}, {"point": "held point 1", "what": "No lower saddle was found for this part, in which Ge2–F6 forms. In its place this is the structure relaxed with Ge2–F6 held apart, from which DFT falls to the bonded side when it's let go.", "force_left_on_that_bond_eV_per_ang": 0.12, "free_energy_at_25_C_kJ_per_mol": {"ωB97M-V": 64.5, "PBE0-D3(BJ)": 69.0, "r²SCAN-D4": 67.2, "LC-ωPBE-D3(BJ)": 64.4, "ωB97M-V in C-PCM": 74.1}, "energy_without_thermal_terms_by_ωB97M-V_kJ_per_mol": 1.7, "centre": "Ge2", "centre's_charge": 0.42, "centre's_neighbours": [{"atoms": "Ge2–O5", "group": "OH, which leaves", "length_ang": 1.885, "bond_order": 0.67, "charge": -0.81, "hydrogen_bonds_accepted": 2}, {"atoms": "Ge2–Ge1", "group": "GeH₃", "length_ang": 2.445, "bond_order": 0.96, "charge": 0.27, "angle_from_the_leaving_atom": 103}, {"atoms": "Ge2–Ge3", "group": "GeH₃", "length_ang": 2.444, "bond_order": 0.96, "charge": 0.28, "angle_from_the_leaving_atom": 105}, {"atoms": "Ge2–Ge4", "group": "GeH₃", "length_ang": 2.442, "bond_order": 0.97, "charge": 0.28, "angle_from_the_leaving_atom": 100}, {"atoms": "Ge2–F6", "group": "F", "length_ang": 3.366, "bond_order": 0, "charge": -0.83, "hydrogen_bonds_accepted": 1, "angle_from_the_leaving_atom": 173}]}, {"point": "intermediate 1", "what": "an adduct", "molecules": "Ge₄H₁₀OF⁻ + 3 H₂O", "free_energy_at_25_C_kJ_per_mol": {"ωB97M-V": 42.8, "PBE0-D3(BJ)": 50.9, "r²SCAN-D4": 43.8, "LC-ωPBE-D3(BJ)": 48.0, "ωB97M-V in C-PCM": 40.7}, "energy_without_thermal_terms_by_ωB97M-V_kJ_per_mol": -21.0, "centre": "Ge2", "centre's_charge": 0.46, "centre's_neighbours": [{"atoms": "Ge2–O5", "group": "OH, which leaves", "length_ang": 1.973, "bond_order": 0.53, "charge": -0.84, "hydrogen_bonds_accepted": 2}, {"atoms": "Ge2–Ge1", "group": "GeH₃", "length_ang": 2.433, "bond_order": 0.96, "charge": 0.27, "angle_from_the_leaving_atom": 99}, {"atoms": "Ge2–Ge3", "group": "GeH₃", "length_ang": 2.437, "bond_order": 0.96, "charge": 0.26, "angle_from_the_leaving_atom": 98}, {"atoms": "Ge2–Ge4", "group": "GeH₃", "length_ang": 2.43, "bond_order": 0.97, "charge": 0.28, "angle_from_the_leaving_atom": 95}, {"atoms": "Ge2–F6", "group": "F", "length_ang": 2.271, "bond_order": 0.2, "charge": -0.72, "hydrogen_bonds_accepted": 1, "angle_from_the_leaving_atom": 176}], "imaginary_modes_counted_as_real_per_cm": ["16i"]}, {"point": "saddle 1", "what": "Between the two ends of its descents, Ge2–O5 breaks and H19 moves from O9 to O5.", "unstable_mode_per_cm": "616i", "that_mode_mostly_changes": ["O9–H19", "O5–H19"], "free_energy_at_25_C_kJ_per_mol": {"ωB97M-V": 74.5, "PBE0-D3(BJ)": 75.3, "r²SCAN-D4": 66.3, "LC-ωPBE-D3(BJ)": 79.3, "ωB97M-V in C-PCM": 68.2}, "energy_without_thermal_terms_by_ωB97M-V_kJ_per_mol": 15.8, "note": "By ωB97M-V, with the thermal terms, it lies under a neighbouring minimum, and so is no barrier from that side.", "centre": "Ge2", "centre's_charge": 0.49, "centre's_neighbours": [{"atoms": "Ge2–O5", "group": "OH₂, which leaves", "length_ang": 2.305, "bond_order": 0.27, "charge": -0.83, "hydrogen_bonds_accepted": 0}, {"atoms": "Ge2–Ge1", "group": "GeH₃", "length_ang": 2.441, "bond_order": 0.96, "charge": 0.27, "angle_from_the_leaving_atom": 87}, {"atoms": "Ge2–Ge3", "group": "GeH₃", "length_ang": 2.441, "bond_order": 0.96, "charge": 0.27, "angle_from_the_leaving_atom": 85}, {"atoms": "Ge2–Ge4", "group": "GeH₃", "length_ang": 2.437, "bond_order": 0.96, "charge": 0.28, "angle_from_the_leaving_atom": 84}, {"atoms": "Ge2–F6", "group": "F", "length_ang": 1.943, "bond_order": 0.42, "charge": -0.69, "hydrogen_bonds_accepted": 0, "angle_from_the_leaving_atom": 179}], "other_changing_bonds": [{"atoms": "O5–H19", "length_ang": 1.166, "bond_order": 0.48}, {"atoms": "O9–H19", "length_ang": 1.263, "bond_order": 0.39}]}, {"point": "the products' complex", "molecules": "Ge₄H₉F + OH⁻ + 3 H₂O", "free_energy_at_25_C_kJ_per_mol": {"ωB97M-V": 77.3, "PBE0-D3(BJ)": 80.2, "r²SCAN-D4": 73.0, "LC-ωPBE-D3(BJ)": 83.1, "ωB97M-V in C-PCM": 75.0}, "energy_without_thermal_terms_by_ωB97M-V_kJ_per_mol": 12.5, "centre": "Ge2", "centre's_charge": 0.49, "centre's_neighbours": [{"atoms": "Ge2–O5", "group": "OH₂, which leaves", "length_ang": 2.569, "bond_order": 0.15, "charge": -0.8, "hydrogen_bonds_accepted": 0}, {"atoms": "Ge2–Ge1", "group": "GeH₃", "length_ang": 2.439, "bond_order": 0.96, "charge": 0.28}, {"atoms": "Ge2–Ge3", "group": "GeH₃", "length_ang": 2.443, "bond_order": 0.96, "charge": 0.28}, {"atoms": "Ge2–Ge4", "group": "GeH₃", "length_ang": 2.443, "bond_order": 0.96, "charge": 0.28}, {"atoms": "Ge2–F6", "group": "F", "length_ang": 1.888, "bond_order": 0.48, "charge": -0.66, "hydrogen_bonds_accepted": 0}]}], "barrier": {"at_25_C_kJ_per_mol": {"ωB97M-V": 77.3, "PBE0-D3(BJ)": 80.2, "r²SCAN-D4": 73.0, "LC-ωPBE-D3(BJ)": 83.1, "ωB97M-V in C-PCM": 75.0}, "range_over_the_methods_kJ_per_mol": 10.1, "that_range_as_percent_of_ωB97M-V's_barrier": 13, "by_ωB97M-V_it_runs": "from the separate reactants to the products' complex", "its_parts_by_ωB97M-V_kJ_per_mol": {"energy_in_a_vacuum": -46.8, "the_continuum": 59.3, "zero_point_energy": 6.1, "thermal_enthalpy": -1.1, "minus_T_times_entropy": 59.9}, "the_same_rise_by_the_structures'_B3LYP-D4_kJ_per_mol": 81.7}, "rates": [{"celsius": 25, "barrier_by_ωB97M-V_kJ_per_mol": 77.3, "log10_of_the_rate_per_second_with_1_mol_per_L_of_etchant": {"ωB97M-V": -0.7, "PBE0-D3(BJ)": -1.3, "r²SCAN-D4": 0.0, "LC-ωPBE-D3(BJ)": -1.8, "ωB97M-V in C-PCM": -0.3}, "log10_of_the_dilute_rate_constant_from_the_separate_reactants_by_ωB97M-V_L_per_mol_s": -0.7}, {"celsius": 80, "barrier_by_ωB97M-V_kJ_per_mol": 88.0, "log10_of_the_rate_per_second_with_1_mol_per_L_of_etchant": {"ωB97M-V": -0.1, "PBE0-D3(BJ)": -0.6, "r²SCAN-D4": 0.5, "LC-ωPBE-D3(BJ)": -1.0, "ωB97M-V in C-PCM": 0.2}}], "another_path": {"mechanism": "associative: the centre takes a new group, and the bond breaks afterwards", "points": ["the reactants' complex", "held point 1", "intermediate 1", {"point": "saddle 2", "what": "Between the two ends of its descents, H20 moves from O7 to O5.", "unstable_mode_per_cm": "451i", "that_mode_mostly_changes": ["O7–H20", "O5–H20"], "free_energy_at_25_C_kJ_per_mol": {"ωB97M-V": 74.5, "PBE0-D3(BJ)": 75.4, "r²SCAN-D4": 66.9, "LC-ωPBE-D3(BJ)": 79.3, "ωB97M-V in C-PCM": 66.0}, "energy_without_thermal_terms_by_ωB97M-V_kJ_per_mol": 17.4, "note": "By ωB97M-V, with the thermal terms, it lies under a neighbouring minimum, and so is no barrier from that side.", "centre": "Ge2", "centre's_charge": 0.49, "centre's_neighbours": [{"atoms": "Ge2–O5", "group": "OH₂, which leaves", "length_ang": 2.287, "bond_order": 0.28, "charge": -0.82, "hydrogen_bonds_accepted": 0}, {"atoms": "Ge2–Ge1", "group": "GeH₃", "length_ang": 2.438, "bond_order": 0.96, "charge": 0.28, "angle_from_the_leaving_atom": 87}, {"atoms": "Ge2–Ge3", "group": "GeH₃", "length_ang": 2.438, "bond_order": 0.96, "charge": 0.28, "angle_from_the_leaving_atom": 85}, {"atoms": "Ge2–Ge4", "group": "GeH₃", "length_ang": 2.44, "bond_order": 0.96, "charge": 0.27, "angle_from_the_leaving_atom": 88}, {"atoms": "Ge2–F6", "group": "F", "length_ang": 1.953, "bond_order": 0.41, "charge": -0.7, "hydrogen_bonds_accepted": 0, "angle_from_the_leaving_atom": 178}], "other_changing_bonds": [{"atoms": "O5–H20", "length_ang": 1.147, "bond_order": 0.49}, {"atoms": "O7–H20", "length_ang": 1.286, "bond_order": 0.37}]}, {"point": "intermediate 2", "what": "an adduct", "molecules": "Ge₄H₁₁OF + OH⁻ + 2 H₂O", "free_energy_at_25_C_kJ_per_mol": {"ωB97M-V": 85.4, "PBE0-D3(BJ)": 89.1, "r²SCAN-D4": 79.6, "LC-ωPBE-D3(BJ)": 93.7, "ωB97M-V in C-PCM": 76.5}, "energy_without_thermal_terms_by_ωB97M-V_kJ_per_mol": 19.4, "centre": "Ge2", "centre's_charge": 0.49, "centre's_neighbours": [{"atoms": "Ge2–O5", "group": "OH₂, which leaves", "length_ang": 2.466, "bond_order": 0.19, "charge": -0.81, "hydrogen_bonds_accepted": 0}, {"atoms": "Ge2–Ge1", "group": "GeH₃", "length_ang": 2.441, "bond_order": 0.96, "charge": 0.28, "angle_from_the_leaving_atom": 82}, {"atoms": "Ge2–Ge3", "group": "GeH₃", "length_ang": 2.441, "bond_order": 0.96, "charge": 0.28, "angle_from_the_leaving_atom": 85}, {"atoms": "Ge2–Ge4", "group": "GeH₃", "length_ang": 2.439, "bond_order": 0.96, "charge": 0.28, "angle_from_the_leaving_atom": 81}, {"atoms": "Ge2–F6", "group": "F", "length_ang": 1.905, "bond_order": 0.46, "charge": -0.67, "hydrogen_bonds_accepted": 0, "angle_from_the_leaving_atom": 178}]}, {"point": "saddle 3", "what": "Between the two ends of its descents, Ge2–O5 breaks and H21 moves from O9 to O7.", "unstable_mode_per_cm": "906i", "that_mode_mostly_changes": ["O9–H21", "O7–H21"], "free_energy_at_25_C_kJ_per_mol": {"ωB97M-V": 82.7, "PBE0-D3(BJ)": 83.5, "r²SCAN-D4": 73.3, "LC-ωPBE-D3(BJ)": 89.3, "ωB97M-V in C-PCM": 75.0}, "energy_without_thermal_terms_by_ωB97M-V_kJ_per_mol": 23.0, "note": "By ωB97M-V, with the thermal terms, it lies under a neighbouring minimum, and so is no barrier from that side.", "centre": "Ge2", "centre's_charge": 0.49, "centre's_neighbours": [{"atoms": "Ge2–O5", "group": "OH₂, which leaves", "length_ang": 2.558, "bond_order": 0.15, "charge": -0.8, "hydrogen_bonds_accepted": 0}, {"atoms": "Ge2–Ge1", "group": "GeH₃", "length_ang": 2.441, "bond_order": 0.96, "charge": 0.28, "angle_from_the_leaving_atom": 81}, {"atoms": "Ge2–Ge3", "group": "GeH₃", "length_ang": 2.442, "bond_order": 0.96, "charge": 0.28, "angle_from_the_leaving_atom": 85}, {"atoms": "Ge2–Ge4", "group": "GeH₃", "length_ang": 2.438, "bond_order": 0.96, "charge": 0.28, "angle_from_the_leaving_atom": 79}, {"atoms": "Ge2–F6", "group": "F", "length_ang": 1.891, "bond_order": 0.48, "charge": -0.66, "hydrogen_bonds_accepted": 0, "angle_from_the_leaving_atom": 177}], "other_changing_bonds": [{"atoms": "O7–H21", "length_ang": 1.221, "bond_order": 0.43}, {"atoms": "O9–H21", "length_ang": 1.21, "bond_order": 0.44}]}, "the products' complex"], "barrier_at_25_C_kJ_per_mol": {"ωB97M-V": 85.4, "PBE0-D3(BJ)": 89.1, "r²SCAN-D4": 79.6, "LC-ωPBE-D3(BJ)": 93.7, "ωB97M-V in C-PCM": 76.5}}, "net_reaction": {"about": "That bond's reaction with the neutral reagent, between separate molecules in the continuum with no explicit water, each at 1 mol/L but for water, which is pure. Against eight measured equilibria, ωB97M-V's net reactions are 28 kJ/mol (109%) too favourable for the four in which HF replaces a borate's OH, and 6 (47%) off on average for the rest. Against the NBS tables (Wagman et al., J. Phys. Chem. Ref. Data 11, Suppl. 2, 1982), ωB97M-V in SMD hydrates a lone HF 14 kJ/mol (43%) too weakly, and a water 4 kJ/mol (16%) too strongly, which by itself makes the side with HF too high.", "smiles": "F + [OH][Ge]([GeH3])([GeH3])[GeH3] >> O + [F][Ge]([GeH3])([GeH3])[GeH3]", "free_energy_at_25_C_kJ_per_mol": {"ωB97M-V": -33.4, "PBE0-D3(BJ)": -30.2, "r²SCAN-D4": -33.3, "LC-ωPBE-D3(BJ)": -31.9, "CCSD(T)": -28.2, "ωB97M-V in C-PCM": -28.9}, "energy_without_thermal_terms_by_ωB97M-V_kJ_per_mol": -41.8}, "starts_in_the_search": 10059, "doubts": ["Some of these results are doubtful; see the notes after them."], "series": ["Ge–OH, with H or GeH₃ on the centre, in which what changes is the number of GeH₃ groups on the centre", "Ge(GeH₃)₃–OH with each etchant"], "structures_ang": {"the separate cluster": ["O 1.808 0.984 -0.810", "Ge 0.306 0.133 -0.140", "Ge 0.783 -2.222 -0.567", "Ge 0.159 0.662 2.246", "Ge -1.631 0.958 -1.389", "H 1.740 1.945 -0.694", "H 2.061 -2.662 0.175", "H -0.398 -3.080 -0.070", "H 0.976 -2.472 -2.077", "H 1.419 0.174 2.992", "H 0.029 2.186 2.452", "H -1.077 -0.023 2.864", "H -1.779 2.484 -1.209", "H -2.918 0.277 -0.878", "H -1.479 0.656 -2.895"], "the reactants' complex": ["Ge -1.143 -0.767 1.500", "Ge 0.969 -0.531 0.284", "Ge 2.838 -0.100 1.794", "Ge 1.430 -2.446 -1.169", "O 0.901 0.989 -0.746", "F -1.361 1.244 -1.974", "O -2.504 2.492 -0.025", "O -2.194 -1.119 -2.630", "O 0.108 3.101 0.893", "H -1.361 0.422 2.459", "H -1.101 -2.063 2.338", "H -2.346 -0.850 0.540", "H 4.143 0.122 1.000", "H 3.040 -1.304 2.736", "H 2.569 1.154 2.651", "H 1.785 -3.677 -0.308", "H 2.622 -2.142 -2.103", "H 0.218 -2.821 -2.050", "H -2.876 1.815 0.559", "H -2.105 1.982 -0.789", "H 0.042 1.049 -1.257", "H -1.480 -1.718 -2.367", "H -1.868 -0.212 -2.371", "H -0.846 2.992 0.683", "H 0.521 2.390 0.351"], "held point 1": ["Ge 0.392 2.391 0.420", "Ge 0.373 -0.002 -0.083", "Ge 2.308 -1.255 0.731", "Ge -1.782 -1.113 0.206", "O 0.504 -0.048 -1.963", "F 0.300 -0.309 3.268", "O -1.689 1.201 3.265", "O -1.692 1.463 -2.735", "O 0.801 -2.727 -2.585", "H 1.317 3.092 -0.599", "H 0.914 2.677 1.840", "H -1.025 2.982 0.274", "H 3.159 -0.412 1.699", "H 1.872 -2.551 1.441", "H 3.191 -1.642 -0.479", "H -2.870 -0.091 0.592", "H -2.185 -1.780 -1.125", "H -1.705 -2.191 1.303", "H 1.305 0.411 -2.262", "H -2.049 1.178 2.367", "H -0.876 0.578 3.242", "H -0.899 0.919 -2.519", "H -1.829 2.002 -1.942", "H 1.474 -3.010 -1.949", "H 0.692 -1.763 -2.406"], "intermediate 1": ["Ge -0.835 -2.502 0.942", "Ge -0.096 -0.375 0.020", "Ge 0.649 -0.329 -2.300", "Ge -0.950 1.671 1.015", "O 1.677 -0.252 0.876", "F -2.181 -0.415 -0.880", "O -2.715 1.300 -2.731", "O 1.202 -0.506 3.533", "O 2.749 2.033 -0.133", "H -1.260 -3.473 -0.181", "H 0.278 -3.191 1.767", "H -2.052 -2.298 1.871", "H -0.126 -1.347 -3.164", "H 2.156 -0.658 -2.406", "H 0.433 1.071 -2.920", "H 0.073 2.337 1.963", "H -2.230 1.377 1.827", "H -1.314 2.694 -0.083", "H 2.238 -0.994 0.600", "H -1.850 1.561 -3.080", "H -2.500 0.638 -2.011", "H 0.657 -1.305 3.593", "H 1.399 -0.418 2.562", "H 2.380 1.191 0.245", "H 2.218 2.190 -0.927"], "saddle 1": ["Ge -1.940 1.568 0.005", "Ge -0.784 -0.044 -1.417", "Ge 1.585 0.261 -1.921", "Ge -1.802 -2.219 -1.827", "O -0.038 -1.026 0.530", "F -1.380 0.773 -3.076", "O 3.689 -0.494 1.415", "O -0.558 0.979 3.689", "O 1.278 0.587 1.782", "H -0.961 2.640 0.530", "H -3.064 2.289 -0.773", "H -2.573 0.866 1.227", "H 2.421 -0.943 -1.437", "H 2.140 1.532 -1.244", "H 1.787 0.408 -3.445", "H -2.681 -2.209 -3.098", "H -2.685 -2.634 -0.630", "H -0.712 -3.299 -2.004", "H 0.586 -0.247 1.133", "H -0.799 -1.247 1.088", "H 3.675 -0.775 0.488", "H -1.383 1.061 3.188", "H 2.789 -0.073 1.556", "H 1.266 1.399 1.255", "H 0.143 0.848 2.985"], "the products' complex": ["Ge -1.922 -2.168 -1.695", "Ge -0.979 0.071 -1.477", "Ge 1.372 0.376 -2.068", "Ge -1.949 1.544 0.214", "O 0.064 -1.073 0.573", "F -1.740 0.870 -3.009", "O 3.724 -0.589 0.999", "O -0.196 0.824 3.718", "O 1.538 0.647 1.754", "H -2.934 -2.215 -2.860", "H -0.809 -3.199 -1.970", "H -2.648 -2.571 -0.396", "H 1.481 0.678 -3.578", "H 2.189 -0.896 -1.763", "H 1.989 1.556 -1.291", "H -3.134 2.329 -0.390", "H -0.904 2.556 0.724", "H -2.464 0.727 1.417", "H 0.650 -0.368 1.053", "H -0.654 -1.270 1.193", "H 3.541 -0.852 0.085", "H -1.056 0.871 3.274", "H 2.887 -0.094 1.287", "H 1.478 1.469 1.246", "H 0.475 0.776 2.960"], "saddle 2": ["Ge -0.750 -2.111 -1.472", "Ge -0.253 0.276 -1.478", "Ge 1.497 1.097 -2.964", "Ge -1.138 1.803 0.206", "O 1.474 -0.191 -0.054", "F -1.715 0.612 -2.729", "O 0.698 -1.018 2.098", "O 0.675 1.120 3.678", "O -1.846 -1.774 2.091", "H -0.511 -2.665 -2.896", "H 0.119 -2.918 -0.490", "H -2.237 -2.343 -1.129", "H 2.412 2.097 -2.222", "H 0.906 1.807 -4.201", "H 2.381 -0.070 -3.456", "H -2.007 2.891 -0.465", "H 0.010 2.506 0.964", "H -2.017 1.075 1.245", "H 1.963 0.622 0.143", "H 1.125 -0.593 0.961", "H 1.295 -1.717 2.400", "H 0.374 1.826 3.087", "H 0.698 0.304 3.093", "H -0.879 -1.503 2.085", "H -2.276 -1.132 1.508"], "intermediate 2": ["Ge -2.290 1.380 -1.586", "Ge 0.117 0.978 -1.549", "Ge 0.902 -1.333 -1.588", "Ge 1.549 2.692 -0.570", "O -0.337 0.557 0.838", "F 0.452 1.369 -3.383", "O -1.920 -1.409 1.248", "O 1.790 -0.656 2.278", "O 0.074 -2.745 2.111", "H -2.716 2.283 -0.411", "H -2.690 2.073 -2.907", "H -3.071 0.052 -1.484", "H 1.455 -1.674 -2.991", "H 2.026 -1.556 -0.558", "H -0.250 -2.307 -1.274", "H 0.700 3.727 0.197", "H 2.550 2.062 0.420", "H 2.345 3.433 -1.667", "H -1.006 -0.223 0.974", "H -2.202 -1.766 0.394", "H -0.770 -2.244 1.762", "H 0.471 0.259 1.307", "H 1.809 -0.333 3.191", "H 1.206 -1.462 2.302", "H -0.192 -3.156 2.946"], "saddle 3": ["Ge -2.240 1.372 -1.559", "Ge 0.179 1.047 -1.524", "Ge 1.015 -1.248 -1.527", "Ge 1.547 2.762 -0.458", "O -0.311 0.610 0.948", "F 0.539 1.458 -3.334", "O -2.013 -1.370 1.350", "O 1.694 -0.878 2.225", "O -0.197 -2.718 2.237", "H -2.974 0.019 -1.456", "H -2.689 2.261 -0.383", "H -2.658 2.052 -2.880", "H 1.300 -1.685 -2.981", "H 2.330 -1.357 -0.728", "H -0.013 -2.217 -0.916", "H 0.657 3.776 0.290", "H 2.512 2.119 0.558", "H 2.379 3.525 -1.512", "H -1.010 -0.109 1.054", "H -2.279 -1.758 0.505", "H -1.128 -2.081 1.801", "H 0.481 0.211 1.375", "H 2.313 -1.141 1.528", "H 1.015 -1.626 2.265", "H -0.448 -3.024 3.120"]}, "notes_on_the_results": {"doubts": ["The highest point of the climb is the products' complex, and no saddle, so the barrier is only a rough one."]}, "run_times": ["search by a learned potential (OrbMol-v2) plus a model of solvation (25 atoms): 544 s on 32 vCPUs (Intel Xeon).", "convergence of saddles, with the descents to their ends, by B3LYP-D4 in C-PCM water, in PySCF, 4 runs (25 atoms): 523 to 790 s each on 8 vCPUs (AMD EPYC, Intel Xeon).", "relaxation of the lowest candidates by B3LYP-D4 in C-PCM water, in PySCF, 7 runs (14 to 25 atoms): 65 to 798 s each on 8 vCPUs (AMD EPYC, Intel Xeon).", "vibrations by B3LYP-D4 in C-PCM water, in PySCF, 8 runs (25 atoms): 542 to 976 s each on 32 vCPUs (AMD EPYC, Intel Xeon).", "search by a learned potential (OrbMol-v2) plus a model of solvation, 3 runs (10 to 15 atoms): 25 to 170 s each on 16 vCPUs (AMD EPYC, Intel Xeon).", "vibrations by B3LYP-D4 in C-PCM water, in PySCF, 2 runs (14 to 15 atoms): 234 to 257 s each on 16 vCPUs (AMD EPYC, Intel Xeon).", "relaxation of the lowest candidates by B3LYP-D4 in C-PCM water, in PySCF, 3 runs (2 to 10 atoms): 12 to 149 s each on 4 vCPUs (AMD EPYC, Intel Xeon).", "vibrations by B3LYP-D4 in C-PCM water, in PySCF, 3 runs (2 to 10 atoms): 7 to 75 s each on 4 vCPUs (AMD EPYC, Intel Xeon).", "search by a learned potential (OrbMol-v2) plus a model of solvation, 2 runs (2 to 3 atoms): 10 to 11 s each on 4 vCPUs (AMD EPYC).", "def2-TZVPD single points in PySCF, in four functionals in SMD water, and in ωB97M-V also in C-PCM and a vacuum, 8 runs (25 atoms): 417 to 710 s each on 8 vCPUs (AMD EPYC, Intel Xeon).", "def2-TZVPD single points in PySCF, in four functionals in SMD water, and in ωB97M-V also in C-PCM and a vacuum, 5 runs (2 to 15 atoms): 11 to 275 s each on 4 vCPUs (AMD EPYC, Intel Xeon)."]}